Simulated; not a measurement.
{"formula": "TaNb2Ga", "space_group": "P4/mmm", "property": "orbital make-up of the electronic states", "method": {"name": "r²SCAN, with Löwdin's projections of the states", "program": "our DFT code", "known_error": "In our tests on 61 crystals, our DFT code and VASP agreed within 0.05 eV on a centre and 1 point on a share nine times in ten, but another choice of orbitals often changes a share by 10 to 60% of itself, and typically moves a centre by 0.1 eV, or by 0.3 for an early metal's d and 0.7 for a metal's p."}, "notes": ["Our DFT code projects the states on free atoms' orbitals, made orthogonal by Löwdin's method, and our own script averages over energy, so counts and shares are approximate.", "A shell's centre is the mean energy of the middle 80% of its filled states, over all its element's atoms, and its marks are the means around their 10% and 90% points. Its count includes its share of the bonds, so a formally empty shell has one too.", "Energies are from the Fermi level, and states are counted down to −17 eV. A shell may have gaps between its marks, so its centre is a mean and needn't be a level. Weight in a distant band can pull a mark far out, and the centre too.", "Densities of states are of both spins, and are converged to about 5%, except beside narrow peaks and in dips. Those at the Fermi level are averaged over about 0.1 eV, so beside a steep edge they take in its tail.", "The rest of the states lies in shells that aren't named, such as most elements' outer s, or in no orbital, as between the atoms. Most metals' empty p shells aren't projected on, so their neighbours' counts and shares take in part of that weight.", "These states are calculated without spin–orbit coupling, which would split Ta 5d."], "values": {"filled_shells": {"Ta 5d": {"electrons_per_atom": 3.9, "centre_eV": -1.94, "lower_mark_eV": -3.8, "upper_mark_eV": -0.7}, "Nb 4d": {"electrons_per_atom": 4.3, "centre_eV": -2.13, "lower_mark_eV": -4.7, "upper_mark_eV": -0.7}, "Ga 4s": {"electrons_per_atom": 1.0, "centre_eV": -7.18, "lower_mark_eV": -8.6, "upper_mark_eV": -3.9}, "Ga 4p": {"electrons_per_atom": 2.3, "centre_eV": -2.8, "lower_mark_eV": -5.6, "upper_mark_eV": -0.7}}, "states_at_the_fermi_level_per_eV_per_atom": 0.42, "mean_states_per_eV_per_atom_in_ranges_from_the_fermi_level": {"−1.5 to 0 eV": 0.95, "−0.3 to 0 eV": 0.38, "0 to 0.3 eV": 0.66, "0 to 1.5 eV": 0.72}, "shares_at_the_fermi_level_percent": {"Nb 4d": 64, "Ta 5d": 20, "Ga 4p": 5, "Ga 4s": 1, "the rest": 9}, "states_at_the_fermi_level_per_eV_per_atom_of_its_element": {"Ta 5d": 0.34, "Nb 4d": 0.53, "Ga 4s": 0.017, "Ga 4p": 0.089}}, "structure": {"cell": {"a": 3.388, "c": 5.983}, "sites": [["Ta", "1a", 0, 0, 0], ["Nb", "2h", 0.5, 0.5, 0.2603], ["Ga", "1b", 0, 0, 0.5]], "relaxed_in": "r²SCAN", "starting_structure": "a calculated one from the Alexandria database"}, "ground_state": {"method": "r²SCAN", "program": "our DFT code", "energy_above_hull_meV_per_atom": 47, "magnetic_order": "none"}, "notes_on_the_results": {"notes": ["Within 1.5 eV of the Fermi level the density of states, per eV and atom and averaged over about 0.1 eV, is highest (1.53) at −1.30 eV. It stays above half of that from −2.43 to −0.53 eV, which reaches beyond those 1.5 eV. Within 1.5 eV of the Fermi level it is lowest (0.35) at −0.10 eV."]}, "run_times": {"this_property": ["Our DFT code, r²SCAN single point with density of states (4 atoms, 726 k-points, 3,971-point k-mesh for the density of states): 16 s on 4 vCPUs (AMD EPYC)."]}}